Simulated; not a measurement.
{"formula": "TaNiTe5", "space_group": "Cmcm", "property": "band gap", "method": {"name": "HSE06, without phonons or spin–orbit coupling, but for the values that name the coupling", "program": "dft", "known_error": "In our tests HSE06 closed several narrow gaps, of up to 0.3 eV, and an optical one of 0.75 eV. A zero can also be false where the real crystal has a lower symmetry."}, "notes": ["The calculation keeps the crystal's symmetry, so it could miss a gap that needs orbitals or charges to order, or atoms to pair."], "values": {"band_gap_eV": 0.0, "band_gap_with_spin_orbit_eV": 0.0}, "structure": {"cell": {"a": 3.682, "b": 13.438, "c": 15.102}, "sites": [["Ni", "4a", 0, 0, 0], ["Ta", "4c", 0, 0.4884, 0.25], ["Te", "4c", 0, 0.8298, 0.25], ["Te", "8f", 0, 0.0993, 0.1446], ["Te", "8f", 0, 0.3957, 0.0741]], "relaxed_in": "r²SCAN+rVV10", "starting_structure": "a calculated one from the Materials Project"}, "ground_state": {"method": "r²SCAN+rVV10", "program": "dft", "energy_above_hull_meV_per_atom": 0, "band_gap_eV": 0.0, "band_gap_with_spin_orbit_eV": 0.0, "magnetic_order": "none"}, "notes_on_the_results": {"notes": ["When HSE06 is made self-consistent with spin–orbit coupling, there is still no gap."]}, "run_times": {"this_property": ["HSE06 single point with band energies (14 atoms, 40 k-points, bands at 6 k-points): 3.7 min on 16 vCPUs (AMD EPYC).", "HSE06 single point (14 atoms, 40 k-points): 2.7 min on 16 vCPUs (AMD EPYC).", "r²SCAN+SOC single point with band energies (14 atoms, 80 k-points, with a search for the band edges over many further k-points): 28 s on 16 vCPUs (AMD EPYC).", "HSE06+SOC single point with band energies (14 atoms, 40 k-points, bands at 4 k-points): 2.8 h on 16 vCPUs (AMD EPYC).", "r²SCAN single point (14 atoms, 24 k-points): 13 s on 4 vCPUs (AMD EPYC).", "r²SCAN single point (14 atoms, 324 k-points): 16 s on 16 vCPUs (AMD EPYC).", "r²SCAN single point with band energies (14 atoms, 225 k-points, bands at 124 k-points): 22 s on 16 vCPUs (AMD EPYC).", "Together these used 48 vCPU-hours."]}}